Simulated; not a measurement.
{"formula": "AgFeO2", "space_group": "R-3m", "property": "electric field gradients and quadrupole couplings", "method": {"name": "r²SCAN+U (U = 2.5 eV on Fe)", "program": "dft", "known_error": "In our tests on 74 crystals, none a known magnet or with a U, 83 quadrupole couplings lay typically 10% from the measured ones, but small ones can be far off, and in four salts with nearly degenerate d orbitals Fe's Mössbauer splittings were mostly 1.6 to 3 times too large."}, "notes": ["The gradients are for atoms at rest. Vzz is the tensor's principal value of largest size. A coupling is the size of eQVzz/h, for the isotope's tabulated quadrupole moment Q (Stone, IAEA, INDC(NDS)-0833, 2021).", "The remaining notes are on the crystal's structure and ground state.", "In our tests on oxides, the gap in r²SCAN with a U missed measured ones by 0.5 eV on average, and was about as often too wide as too narrow.", "r²SCAN+U can choose the wrong magnetic order, or give one to a crystal that really has none."], "caution": "The crystal's structure or ground state is in some doubt; see the notes after the results.", "values": {"sites": {"Ag": {"Vzz_1e21_V_per_m2": -17.9, "asymmetry": 0.0}, "Fe": {"Vzz_1e21_V_per_m2": 3.45, "asymmetry": 0.02}, "O": {"Vzz_1e21_V_per_m2": 4.13, "asymmetry": 0.02, "Vzz_axis": "along c (towards a neighbouring Ag)", "isotope": "17O", "quadrupole_coupling_size_MHz": 2.55, "highest_NQR_line_MHz": 0.766}}}, "structure": {"cell": {"a": 3.043, "c": 18.672}, "sites": [["Ag", "3a", 0, 0, 0], ["Fe", "3b", 0, 0, 0.5], ["O", "6c", 0, 0, 0.1118]], "relaxed_in": "r²SCAN+U (U = 2.5 eV on Fe)", "starting_structure": "a measured one from the Crystallography Open Database"}, "ground_state": {"method": "r²SCAN+U", "program": "dft", "energy_above_hull_meV_per_atom": 0, "magnetic_order": "antiferromagnetic"}, "notes_on_the_results": {"notes": ["By Löwdin's projections, O's p orbital along the axis of Vzz holds 1.67 electrons, and the two across it 1.77 each on average. These counts move charge from anions to cations, so they compare only between sites with like neighbours, and to about 0.03 electron. In our tests an imbalance of under 0.2 electron followed the gradient poorly.", "The gradients are those of the magnetic state, whose order, uneven filling of the orbitals or slight distortion can give a site a gradient or an asymmetry that the structure's symmetry forbids. Where it makes a site's atoms differ, the largest is given. Vzz runs from +3.87 to +4.13 at O. An NQR line leaves out the hyperfine field of that order, which would split it.", "The remaining notes are on the crystal's structure and ground state.", "In its magnetic order, a distortion strains the crystal by up to 0.2%, which is averaged out in the structure that is given."]}, "run_times": {"this_property": ["r²SCAN+U single point with electric field gradients (16 atoms, 256 k-points, spin-polarised): 22 s on 16 vCPUs (AMD EPYC).", "r²SCAN+U single point (16 atoms, 256 k-points, spin-polarised): 25 s on 16 vCPUs (AMD EPYC).", "Together these used 13 vCPU-minutes."]}}